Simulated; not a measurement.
{"formula": "SrAuScSe3", "space_group": "P2_1/m", "property": "Seebeck coefficient against doping and temperature", "of": {"carriers": "electrons"}, "method": {"name": "Boltzmann equation at a constant relaxation time, on HSE06's bands with spin–orbit coupling, as our own script fitted them to its levels and r²SCAN's", "program": "The DFT code and BoltzTraP2 26.3.1", "known_error": "In our tests on five undoped semimetals at 300 K, it had the wrong sign in two, and missed the measured coefficients by 8 to 79 μV/K, while it gave another, Fe₂VAl, a false gap of about 1 eV. In later tests with the DFT code on ScAs and WSi₂, whose bands overlap by over 1 eV, it had the right signs, and missed their small coefficients by up to 7 μV/K. In our tests on 16 doped crystals with gaps under 1 eV in r²SCAN, it missed 66 measured coefficients by 20 μV/K in the median, and nine in ten by under 70. Our checks add no k-points between the lines that a note describes, so a value can occasionally be off by several times what they show, above all where many bands cross near an edge, as in a supercell."}, "notes": ["The undoped values hang on the gap, and the coefficient above all on the assumption that electrons and holes have the same relaxation time. At 300 K they hold only for a perfect crystal, since a real one's defects can outnumber so few carriers.", "Each mass is that of one parabolic band with as many electrons and the same conductivity or Seebeck coefficient. Those are of the electrons alone, and count the undoped crystal's own among them.", "While one sign of carrier conducts, the coefficient depends on how the relaxation time changes with energy, and not on its length. The second set of values has scattering in proportion to the density of states, which in doped crystals missed measurements by more, nearly always falling short, and sometimes had the wrong sign.", "The highest power factor is sought among the dopings of 10¹⁷ to 10²¹ per cm³ that give the coefficient the carriers' own sign, and leave the Fermi level within 0.5 eV of the gap.", "Doping only moves the Fermi level in the static crystal's bands, which is crude at 10²¹ per cm³. Phonon drag and polarons are left out, and whether the crystal can be so doped or so heated isn't calculated."], "caution": "Some of these results are doubtful; see the notes after them.", "structure": {"cell": {"a": 8.034, "b": 4.033, "c": 9.32, "beta": 105.9}, "sites": [["Sr", "2e", 0.2157, 0.25, 0.2563], ["Au", "2e", 0.1138, 0.25, 0.5823], ["Sc", "2e", 0.6787, 0.25, 0.166], ["Se", "2e", 0.0946, 0.25, 0.8595], ["Se", "2e", 0.5617, 0.25, 0.8623], ["Se", "2e", 0.6982, 0.25, 0.4644]], "relaxed_in": "r²SCAN", "starting_structure": "a calculated one from the Open Quantum Materials Database"}, "values": {"net_doping_per_cm3": [1e+18, 1e+19, 1e+20, 1e+21], "seebeck_coefficient_microvolt_per_K": {"300 K": [-402, -222, -85, null], "600 K": [-439, -318, -141, null], "900 K": [-114, -309, -179, null]}, "seebeck_coefficient_with_scattering_by_density_of_states_microvolt_per_K": {"300 K": [-308, -132, -56, null], "600 K": [-389, -243, -103, null], "900 K": [-172, -273, -141, null]}, "seebeck_coefficient_by_axis_microvolt_per_K": {"best conducting": {"300 K": [-396, -213, -93, null], "600 K": [-498, -332, -150, null], "900 K": [34, -354, -186, null]}, "second": {"300 K": [-417, -238, -76, null], "600 K": [-385, -306, -132, null], "900 K": [-323, -260, -170, null]}, "third": {"300 K": [-334, -149, -26, null], "600 K": [-336, -243, -97, null], "900 K": [24, -231, -161, null]}}, "conductivity_over_relaxation_time_1e18_per_ohm_m_s": {"300 K": [0.078, 0.74, 6.0, null], "600 K": [0.072, 0.63, 5.6, null], "900 K": [0.31, 0.64, 5.2, null]}, "conductivity_over_relaxation_time_by_axis_1e18_per_ohm_m_s": {"best conducting": {"300 K": [0.12, 1.1, 9.8, null], "600 K": [0.11, 0.97, 9.3, null], "900 K": [0.51, 1.0, 8.9, null]}, "second": {"300 K": [0.11, 1.0, 7.8, null], "600 K": [0.1, 0.85, 7.1, null], "900 K": [0.38, 0.86, 6.5, null]}, "third": {"300 K": [0.014, 0.11, 0.31, null], "600 K": [0.0072, 0.055, 0.29, null], "900 K": [0.027, 0.045, 0.28, null]}}, "undoped_seebeck_coefficient_microvolt_per_K": {"300 K": -101, "600 K": -58, "900 K": -51}, "undoped_seebeck_coefficient_with_scattering_by_density_of_states_microvolt_per_K": {"300 K": -363, "600 K": -167, "900 K": -128}, "undoped_seebeck_coefficient_by_axis_microvolt_per_K": {"best conducting": {"300 K": 140, "600 K": 116, "900 K": 100}, "second": {"300 K": -574, "600 K": -360, "900 K": -290}, "third": {"300 K": null, "600 K": 90, "900 K": 81}}, "undoped_conductivity_over_relaxation_time_1e18_per_ohm_m_s": {"300 K": 8.8e-05, "600 K": 0.033, "900 K": 0.29}, "undoped_conductivity_over_relaxation_time_by_axis_1e18_per_ohm_m_s": {"best conducting": {"300 K": 0.00016, "600 K": 0.059, "900 K": 0.52}, "second": {"300 K": 8.4e-05, "600 K": 0.036, "900 K": 0.34}, "third": {"300 K": 1.6e-05, "600 K": 0.004, "900 K": 0.027}}, "undoped_carriers_of_each_sign_per_cm3": {"300 K": 620000000000000.0, "600 K": 2.9e+17, "900 K": 3e+18}, "fermi_level_above_the_conduction_band_bottom_eV": {"300 K": [-0.05, 0.02, 0.13, null], "600 K": [-0.17, -0.05, 0.11, null], "900 K": [-0.22, -0.13, 0.08, null]}, "conductivity_mass_in_electron_masses": {"300 K": [0.36, 0.38, 0.47, null], "600 K": [0.44, 0.45, 0.51, null], "900 K": [0.5, 0.5, 0.54, null]}, "seebeck_mass_in_electron_masses": {"300 K": [0.49, 0.54, 0.64, null], "600 K": [0.58, 0.59, 0.6, null], "900 K": [0.58, 0.58, 0.58, null]}, "highest_power_factor_over_relaxation_time_1e10_W_per_m_K2_s": {"300 K": 4.9, "600 K": 11, "900 K": 17}, "doping_at_that_power_factor_per_cm3": {"300 K": 5e+19, "600 K": 8e+19, "900 K": 1e+20}, "seebeck_coefficient_at_that_power_factor_microvolt_per_K": {"300 K": -125, "600 K": -157, "900 K": -164}, "gap_of_these_bands_eV": 0.5}, "ground_state": {"method": "r²SCAN", "program": "dft", "energy_above_hull_meV_per_atom": 66, "magnetic_order": "none"}, "notes_on_the_results": {"notes": ["The bands are r²SCAN's, corrected by a fit to HSE06's own levels at 48 k-points. Near the edges the fit misses a point that is left out of it by about 5 meV, on average.", "The bands have a gap of 0.50 eV, against a gap of 0.02 eV in r²SCAN with spin–orbit coupling. HSE06 was made self-consistent on a thin k-mesh, which can widen a narrow gap by about 0.05 eV.", "Within 0.3 eV of their bottom, the conduction bands have minima at Γ (one valley).", "The sums count the calculated bands' states within 1.2 eV of the band edges, with BoltzTraP2's limit on the Fermi function's argument (fd._FD_XMAX) set to 60. For the second set, our script finds the mean squared velocity at each energy in bins of 0.005 meV, on up to eight randomly shifted k-meshes.", "BoltzTraP2 interpolated the bands from 545 k-points that symmetry leaves distinct, and misses further points near the edges by about 1 meV. The crystal's lattice planes lie up to 9.0 Å apart, so each k-point near a band edge was put on a line of 12 across the zone, at right angles to those planes. As a check, the sums were repeated with lines of half as many, and with a Fourier series that is smoother from one line to the next, each time with other random shifts. That changes the given tables of Seebeck coefficients and conductivities by 3% or less, with a coefficient's size taken as at least 86 μV/K and at most 500. Any that it changes by over 5%, or doesn't give, is null, as is an axis's coefficient wherever its conductivity is. So is any mass or power factor that rests on one, or itself changes by over 10%, or whose best doping isn't settled.", "The undoped crystal's own electrons and holes change the coefficient by 10 μV/K or more up to 10¹⁸ per cm³ at 600 K and up to 10¹⁹ at 900 K, and the second set's often at heavier doping and lower temperature too. Those values hang on the gap, and on giving electrons and holes the same relaxation time.", "A Seebeck coefficient is also null where the Fermi level would lie over 0.5 eV beyond the gap, which wasn't calculated.", "The values without an axis are for grains of all orientations side by side. In so low a symmetry the axes are the conductivity's principal ones, which are found anew at each doping and temperature. It can conduct under 5% as well along the third as it does at best, so the coefficient there is of little use, and a few carriers of the other sign can set it.", "The remaining notes are on the crystal's structure and ground state.", "In r²SCAN, a gap as narrow as this crystal's is often half the real one, or less."]}, "run_times": {"this_property": ["r²SCAN+SOC single point with band energies, 8 runs (12 atoms, 180 k-points): from 29 s (bands at 27 k-points) to 2.3 min (bands at 55 k-points) on 16 vCPUs, summing to 10 min.", "Gaussian-process model of a hybrid's correction to the bands, 4 runs: 1 to 2 s each on 4 vCPUs (AMD EPYC), summing to 5 s.", "HSE06+SOC single point with band energies, 4 runs (12 atoms, 12 k-points, light settings): from 96 s to 4.7 min (both of those: bands at 12 k-points) on 16 vCPUs, summing to 14 min.", "r²SCAN+SOC single point with band energies, 3 runs (12 atoms, 180 k-points): from 2.1 min (bands at 88 k-points) to 2.4 min (bands at 87 k-points) on 16 vCPUs (Intel Xeon), summing to 6.8 min.", "BoltzTraP2, band interpolation and Boltzmann transport, 3 runs (12 atoms, 7 bands): from 21 s (545 irreducible k-points) to 34 s (449 irreducible k-points) on 4 vCPUs (AMD EPYC), summing to 88 s.", "BoltzTraP2, band interpolation and search for valleys (12 atoms, 7 bands, 288 irreducible k-points): 9 s on 4 vCPUs (AMD EPYC).", "Together these used 8.4 vCPU-hours."]}}